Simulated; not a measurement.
{"material": "amorphous SiO₂/largely crystalline HfO₂ with an oxide layer of 50% Ho and 50% Tl", "family": "dipole layers between amorphous silica and largely crystalline hafnia", "design": {"dopant": "Ho", "codopant": "Tl", "share": 50}, "added_cations_1e14_per_cm2": {"Ho": 3.63, "Tl": 3.63}, "method": "Learned potentials made this structure. NEP89 quenched the two films, and PET-MAD relaxed them, and then, with every mass set to 25 u, melted the middle of the stack at 5000 K, held it at 3200 K for 4.5 ps, cooled it to 1400 K in 9 ps and then to 100 K, and relaxed it. r²SCAN in our DFT code at 500 eV (PAW, Γ point, dipole correction) then relaxed it for up to 12 steps, towards 0.12 eV/Å. Atoms tagged 0 stayed where the potentials put them, and those tagged 2 moved as one body. The undoped stacks' and crystalline oxides' values were calculated beforehand in our DFT code, with the same PAW files. A threshold shift is the vacuum step of a blank, which is the same stack with a layer of HfO₂, less this stack's. The learned potential is poor for open 4f shells, so it melted Y in place of Ho, and only the DFT relaxation tells the two apart. There Ho is trivalent, with its 4f electrons held in the core, so their levels are left out of the gap.", "check_against_measurements": "This method missed its check: for six elements, differences between mean shifts were 0.32 V off, where 0.25 was allowed and predicting no change gives 0.44. That supports a large change's direction, and not its size. The other quantities are unchecked. No measured shift was compared for Ho. No measured shift was compared for Tl.", "limits": "There is no silicon channel, gate metal or fixed charge, and the layer was put at the interface by hand. The potentials have no explicit long-range electrostatics. PET-MAD's energies favour large dipoles more than r²SCAN's do, so it probably exaggerates differences between layers. The slab's free faces can set its gap. The melt's height is fixed by an assumed volume for each oxide, which the added thickness mostly repeats.", "note": "This is one small glass. Its step scatters from glass to glass by 0.6 to 1.2 V, depending on the layer, so only the mean of many is a prediction. A state's shares are as our DFT code divides it among the atoms, and another division would give other shares.", "caution": "Some of these results are doubtful; see the notes after them.", "zero_of_the_shifts": "The blank only adds HfO₂ to HfO₂, which should shift nothing, yet its vacuum step lies 0.26 ± 0.05 V from that of the stack with no layer, for an unknown cause. So the zero of these shifts is unsure by about that much, and those from the blank were mostly more negative than the measured ones.", "threshold_shift_of_all_cells_V": {"mean": -0.807, "standard_error": 0.076, "cells": 126, "mean_from_the_stack_with_no_layer": -0.536}, "r2SCAN": {"vacuum_step_hafnia_less_silica_eV": -1.06, "slab_gap_eV": 3.533, "highest_filled_state_shares": {"O": 0.73, "Si": 0.02, "Hf": 0.0, "Tl": 0.21, "Ho": 0.03}, "lowest_empty_state_shares": {"O": 0.3, "Si": 0.01, "Hf": 0.04, "Tl": 0.65, "Ho": 0.01}, "threshold_shift_V": 0.084, "largest_force_left_eV_per_angstrom": 0.083, "dopants": {"Ho": {"effective_coordination_number": 5.2, "oxygen_bond_angstrom": 2.232, "share_of_its_oxygens_on_Si": 0.56, "share_of_its_oxygens_on_Hf": 0.39}, "Tl": {"effective_coordination_number": 2.72, "oxygen_bond_angstrom": 2.623, "share_of_its_oxygens_on_Si": 0.58, "share_of_its_oxygens_on_Hf": 0.33}}, "Si_O_Si_bridges": 43, "oxygens_on_one_Si": 10, "O_O_bonds": 0}, "structure_from_the_learned_potentials": {"cell_angstrom": [10.5, 10.5, 29.0], "elements": "O O O O O O Si O Si Si Si O O O O O Si Si Si O O O O O O Si Si Si O O O Si O O O O Si O O O O Si O O O O Si Si O O Si Si O O Si O O O O O Si Si Si Si O O O Si O O O Si O O Hf O O Hf O Hf O O O Hf O Hf O O O O Hf O Hf Hf Hf Hf O O O O O O Hf O O O Hf O Hf O O O O Hf O O Hf Hf O O O Hf O O Hf O Hf O O O Hf Hf O O O Hf Hf O O O O Hf O O O O O Tl Ho Tl O Tl O O Ho Ho O Ho Tl O", "tags": "1011100110110100010100100110001000010111100100001000111100111110010101012111221222212211122121112112112221111211222212122112211221112212211122211111111111111111", "positions_angstrom": [[7.987, 2.327, 10.113], [5.072, 6.774, 6.391], [3.729, 4.477, 10.687], [7.964, 4.325, 11.651], [9.174, 9.042, 10.202], [7.881, 7.636, 6.054], [1.552, 8.604, 6.397], [6.642, 8.289, 10.763], [4.174, 5.631, 9.699], [4.148, 9.952, 6.229], [9.092, 0.473, 12.891], [5.817, 5.8, 9.735], [2.979, 3.093, 6.299], [3.277, 1.189, 12.916], [3.766, 5.393, 8.121], [9.77, 1.144, 8.486], [4.413, 2.364, 6.53], [7.696, 9.525, 10.622], [8.202, 1.289, 8.89], [2.974, 9.134, 11.812], [1.189, 4.68, 7.88], [5.832, 3.13, 6.222], [0.351, 8.203, 11.937], [2.469, 7.542, 7.261], [9.342, 5.638, 5.333], [0.803, 6.712, 11.494], [3.788, 0.084, 11.834], [9.357, 4.074, 5.78], [6.7, 7.83, 8.246], [0.802, 9.751, 7.26], [0.968, 6.618, 9.869], [0.252, 5.694, 8.741], [4.373, 0.968, 5.682], [9.897, 6.681, 7.741], [2.63, 5.498, 5.798], [8.238, 6.479, 10.144], [3.447, 0.871, 8.683], [8.719, 2.019, 12.679], [0.999, 9.864, 9.797], [6.198, 2.497, 12.349], [10.124, 5.708, 11.943], [7.42, 2.819, 6.502], [1.883, 1.278, 8.5], [3.721, 7.137, 10.208], [0.444, 3.66, 5.692], [4.423, 2.023, 8.118], [1.805, 4.212, 6.424], [0.62, 0.262, 8.499], [7.886, 10.05, 12.163], [3.784, 10.035, 7.822], [9.432, 7.019, 6.201], [6.34, 7.835, 6.668], [5.258, 10.243, 12.372], [9.853, 4.632, 9.614], [6.808, 7.043, 9.663], [2.21, 6.567, 12.251], [8.34, 2.939, 5.094], [7.462, 1.465, 7.435], [7.238, 6.947, 14.454], [3.699, 0.67, 10.282], [8.694, 2.862, 16.545], [8.99, 5.238, 10.852], [3.453, 7.572, 11.76], [3.541, 6.37, 6.846], [8.438, 3.956, 7.178], [7.321, 0.029, 9.447], [2.795, 9.296, 5.524], [7.616, 2.737, 11.685], [5.598, 9.187, 6.104], [10.398, 0.229, 11.949], [0.24, 7.899, 5.657], [0.034, 9.445, 10.986], [7.749, 3.102, 21.888], [7.441, 2.159, 15.822], [2.234, 6.642, 19.742], [9.348, 8.318, 16.498], [7.748, 10.103, 21.889], [3.91, 1.348, 22.385], [3.51, 3.264, 18.208], [1.245, 6.597, 23.48], [7.793, 1.35, 23.845], [10.277, 6.599, 22.086], [10.276, 3.099, 22.088], [7.354, 3.031, 19.796], [2.54, 4.848, 23.856], [1.245, 3.097, 23.481], [8.854, 6.516, 18.365], [8.876, 10.188, 18.332], [8.85, 1.38, 20.249], [7.792, 4.849, 23.843], [6.5, 3.096, 23.475], [3.671, 8.355, 20.232], [9.162, 4.848, 22.373], [2.231, 3.094, 19.792], [4.876, 4.9, 18.652], [7.45, 10.065, 19.734], [0.099, 1.348, 23.901], [1.132, 4.894, 20.053], [0.874, 10.111, 18.163], [5.353, 1.347, 23.906], [0.751, 3.121, 18.306], [6.362, 9.724, 17.924], [1.246, 10.096, 23.481], [0.098, 4.849, 23.902], [2.499, 6.601, 21.899], [6.327, 4.886, 20.084], [10.186, 4.86, 18.612], [8.89, 4.777, 20.211], [4.749, 1.539, 18.148], [10.275, 10.097, 22.09], [9.806, 1.635, 16.561], [3.64, 1.428, 20.109], [5.023, 10.097, 22.093], [6.499, 6.596, 23.474], [2.54, 1.351, 23.858], [5.352, 8.346, 23.906], [4.946, 8.357, 18.574], [9.163, 1.348, 22.373], [1.159, 8.362, 19.939], [2.498, 3.102, 21.898], [7.75, 6.601, 21.888], [7.486, 6.577, 19.811], [3.684, 6.638, 18.27], [2.54, 8.35, 23.855], [3.912, 8.347, 22.384], [8.888, 8.342, 20.164], [10.137, 8.352, 18.456], [5.352, 4.847, 23.906], [7.792, 8.349, 23.843], [0.811, 6.56, 18.171], [2.316, 10.106, 19.729], [10.202, 1.305, 18.617], [0.098, 8.346, 23.903], [5.023, 3.097, 22.093], [6.217, 6.532, 18.011], [6.5, 10.096, 23.475], [9.163, 8.347, 22.373], [1.15, 1.321, 20.054], [6.004, 3.259, 18.191], [6.32, 8.289, 20.051], [5.024, 6.596, 22.092], [3.91, 4.847, 22.385], [2.498, 10.104, 21.899], [3.65, 4.865, 20.253], [4.461, 1.508, 16.19], [6.317, 1.258, 19.669], [9.325, 10.402, 14.341], [2.177, 2.19, 15.505], [5.431, 1.272, 14.123], [4.615, 4.624, 12.998], [4.652, 7.231, 12.748], [0.76, 8.979, 14.918], [3.76, 10.053, 18.28], [9.135, 4.437, 16.343], [6.354, 8.47, 13.306], [8.045, 6.469, 16.247], [6.413, 10.008, 14.836], [8.039, 10.364, 16.182], [1.911, 2.879, 11.222], [8.652, 2.989, 18.255]]}, "structure_after_r2SCAN": {"cell_angstrom": [10.5, 10.5, 29.0], "elements": "O O O O O O Si O Si Si Si O O O O O Si Si Si O O O O O O Si Si Si O O O Si O O O O Si O O O O Si O O O O Si Si O O Si Si O O Si O O O O O Si Si Si Si O O O Si O O O Si O O Hf O O Hf O Hf O O O Hf O Hf O O O O Hf O Hf Hf Hf Hf O O O O O O Hf O O O Hf O Hf O O O O Hf O O Hf Hf O O O Hf O O Hf O Hf O O O Hf Hf O O O Hf Hf O O O O Hf O O O O O Tl Ho Tl O Tl O O Ho Ho O Ho Tl O", "tags": "1011100110110100010100100110001000010111100100001000111100111110010101012111221222212211122121112112112221111211222212122112211221112212211122211111111111111111", "positions_angstrom": [[8.002, 2.318, 10.11], [5.072, 6.774, 6.391], [3.738, 4.499, 10.718], [7.937, 4.318, 11.635], [9.144, 9.029, 10.119], [7.881, 7.636, 6.054], [1.552, 8.604, 6.397], [6.627, 8.282, 10.721], [4.163, 5.632, 9.703], [4.148, 9.952, 6.229], [9.072, 0.464, 12.793], [5.805, 5.793, 9.728], [2.979, 3.093, 6.299], [3.252, 1.179, 12.879], [3.766, 5.393, 8.121], [9.77, 1.144, 8.486], [4.413, 2.364, 6.53], [7.672, 9.52, 10.549], [8.202, 1.289, 8.89], [2.901, 9.139, 11.771], [1.189, 4.68, 7.88], [5.832, 3.13, 6.222], [0.268, 8.211, 11.912], [2.469, 7.542, 7.261], [9.342, 5.638, 5.333], [0.75, 6.723, 11.492], [3.741, 0.071, 11.798], [9.357, 4.074, 5.78], [6.7, 7.83, 8.246], [0.802, 9.751, 7.26], [0.946, 6.624, 9.871], [0.252, 5.694, 8.741], [4.373, 0.968, 5.682], [9.897, 6.681, 7.741], [2.63, 5.498, 5.798], [8.228, 6.467, 10.133], [3.447, 0.871, 8.683], [8.694, 2.02, 12.673], [1.003, 9.81, 9.755], [6.162, 2.472, 12.273], [10.087, 5.708, 11.947], [7.42, 2.819, 6.502], [1.883, 1.278, 8.5], [3.689, 7.139, 10.177], [0.444, 3.66, 5.692], [4.423, 2.023, 8.118], [1.805, 4.212, 6.424], [0.62, 0.262, 8.499], [7.847, 10.076, 12.07], [3.784, 10.035, 7.822], [9.432, 7.019, 6.201], [6.34, 7.835, 6.668], [5.22, 10.213, 12.27], [9.85, 4.63, 9.61], [6.801, 7.024, 9.647], [2.158, 6.589, 12.238], [8.34, 2.939, 5.094], [7.462, 1.465, 7.435], [7.069, 6.751, 14.132], [3.675, 0.686, 10.268], [8.48, 2.772, 16.222], [8.973, 5.224, 10.842], [3.39, 7.581, 11.72], [3.541, 6.37, 6.846], [8.438, 3.956, 7.178], [7.29, 0.032, 9.394], [2.795, 9.296, 5.524], [7.596, 2.73, 11.667], [5.598, 9.187, 6.104], [10.348, 0.268, 11.805], [0.24, 7.899, 5.657], [-0.001, 9.431, 10.92], [7.506, 3.012, 21.55], [7.234, 2.052, 15.49], [2.03, 6.55, 19.401], [9.123, 8.213, 16.211], [7.506, 10.013, 21.551], [3.668, 1.258, 22.048], [3.305, 3.163, 17.878], [1.002, 6.507, 23.143], [7.55, 1.26, 23.508], [10.034, 6.509, 21.749], [10.033, 3.009, 21.751], [7.139, 2.955, 19.47], [2.297, 4.758, 23.519], [1.003, 3.007, 23.143], [8.664, 6.422, 18.064], [8.686, 10.086, 18.056], [8.628, 1.31, 19.918], [7.55, 4.759, 23.506], [6.257, 3.006, 23.137], [3.438, 8.261, 19.884], [8.92, 4.758, 22.035], [2.017, 3.011, 19.456], [4.665, 4.802, 18.303], [7.22, 9.978, 19.419], [-0.144, 1.257, 23.564], [0.906, 4.814, 19.734], [0.666, 10.014, 17.824], [5.11, 1.256, 23.569], [0.536, 3.037, 17.993], [6.151, 9.676, 17.631], [1.003, 10.006, 23.144], [-0.144, 4.758, 23.565], [2.256, 6.511, 21.562], [6.089, 4.811, 19.742], [9.985, 4.774, 18.302], [8.654, 4.668, 19.874], [4.558, 1.426, 17.882], [10.032, 10.007, 21.752], [9.591, 1.548, 16.255], [3.417, 1.333, 19.776], [4.781, 10.007, 21.756], [6.256, 6.506, 23.137], [2.297, 1.261, 23.52], [5.109, 8.256, 23.568], [4.731, 8.273, 18.235], [8.92, 1.258, 22.036], [0.928, 8.266, 19.62], [2.255, 3.012, 21.56], [7.507, 6.511, 21.55], [7.256, 6.49, 19.476], [3.489, 6.548, 17.932], [2.298, 8.26, 23.517], [3.669, 8.257, 22.046], [8.647, 8.244, 19.844], [9.916, 8.246, 18.171], [5.11, 4.757, 23.568], [7.549, 8.259, 23.505], [0.617, 6.469, 17.836], [2.09, 10.01, 19.39], [9.993, 1.223, 18.31], [-0.145, 8.256, 23.565], [4.781, 3.007, 21.756], [6.037, 6.45, 17.652], [6.257, 10.006, 23.138], [8.92, 8.257, 22.035], [0.936, 1.228, 19.726], [5.804, 3.16, 17.867], [6.085, 8.194, 19.721], [4.781, 6.506, 21.754], [3.668, 4.757, 22.047], [2.255, 10.013, 21.561], [3.42, 4.776, 19.902], [4.29, 1.416, 15.92], [6.099, 1.179, 19.384], [9.316, 10.294, 14.191], [2.107, 2.184, 15.179], [5.431, 1.22, 14.027], [4.84, 4.737, 13.057], [4.593, 7.258, 12.701], [0.772, 8.928, 14.885], [3.542, 9.959, 17.951], [8.9, 4.346, 16.018], [6.322, 8.437, 13.144], [7.861, 6.363, 15.95], [6.331, 9.892, 14.684], [7.976, 10.246, 15.942], [1.953, 2.934, 11.241], [8.433, 2.885, 17.92]]}, "notes_on_the_results": {"known_limit": "Where our DFT code holds a lanthanide's 4f shell in the core, it uses pslibrary's PAW files with an added f projector. That projector was set by agreement with VASP, so a repeat in VASP isn't wholly independent. "}, "run_times": ["melt and quench of 2 cells with the learned potential PET-MAD, 64 runs (160 atoms): 2,707 to 10,926 s each on 4 vCPUs (AMD EPYC, Intel Xeon).", "r²SCAN relaxation in our DFT code, 126 runs (160 atoms): 123 to 1,698 s each on 16 vCPUs (AMD EPYC, Intel Xeon).", "HSE06 single point in our DFT code, 4 runs (160 atoms): 469 to 783 s each on 16 vCPUs (AMD EPYC, Intel Xeon)."]}